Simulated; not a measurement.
{"formula": "La8Co3Pt2", "space_group": "C2/m", "property": "magnetic ground state among collinear orders", "method": {"name": "r²SCAN", "program": "dft", "known_error": "On metals of V to Ni other than oxides and halides in our tests, it told rightly whether a magnet has a net moment or is an antiferromagnet in 82 of 96, made strong magnets' net moments 14% too large on average, and gave moments to 13 of 22 that have no magnetic order. Its competing phases and elements may have used any of our builds. Put on one zero, their energies agreed within 0.13 meV per atom in nine of ten, but about one magnetic run in fifty ended in another state."}, "notes": ["The values leave out spin–orbit coupling.", "r²SCAN puts the magnetic metals Cr, Fe and Co too low in energy beside many of their compounds, so one that has been made can seem unstable, most of all where that element is among its competing phases."], "structure": {"cell": {"a": 14.937, "b": 7.99, "c": 6.884, "beta": 107.93}, "sites": [["La", "4i", 0.1103, 0, 0.414], ["La", "4i", 0.3945, 0, 0.5832], ["La", "8j", 0.1169, 0.2343, 0.9078], ["Co", "2a", 0, 0, 0], ["Co", "4h", 0, 0.2573, 0.5], ["Pt", "4i", 0.2604, 0, 0.8332]], "relaxed_in": "r²SCAN", "starting_structure": "a calculated one from the Alexandria database"}, "values": {"magnetic_order": "none", "kind_of_order_is_decided_in_this_method": true, "net_moment_μB_per_formula_unit": 0.0}, "ground_state": {"method": "r²SCAN", "program": "dft", "energy_above_hull_meV_per_atom": 139}, "notes_on_the_results": {"notes": ["No lower state came from starting with parallel spins."]}}